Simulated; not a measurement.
{"formula": "SrMg2V2O8", "space_group": "I4_1cd", "property": "refractive index and optical absorption", "method": {"name": "r²SCAN by independent particles, moved to HSE06's gap, without excitons, local fields, phonons or spin–orbit coupling", "program": "dft", "known_error": "In our tests on 54 crystals with direct gaps over 1.2 eV, it missed the refractive index measured below the gap by 3% on average, while Abbe numbers were about a quarter too high, and absorption near the edge was often only half the measured."}, "notes": ["The onsets share the error of HSE06's gap. In our tests on 35 oxides of early transition metals to which it gave over 4 eV, HSE06's gap was always wider than the measured one, mostly an edge of absorption, by 1.0 eV on average.", "Coordinates of k are in the reciprocal axes of the conventional cell.", "The remaining notes are on the crystal's structure and ground state.", "In our tests on thirteen oxides of pentavalent V, the gap in r²SCAN was from 13% narrower than the measured one to 30% wider, and more often wider."], "values": {"refractive_index_at_long_wavelengths": 1.96, "electronic_permittivity": 3.84, "refractive_index_at_589_nm": 2.01, "refractive_index_at_589_nm_by_polarisation": {"across c": 2.02, "along c": 1.98}, "birefringence_at_long_wavelengths": 0.041, "birefringence_at_589_nm": 0.044, "abbe_number": 29, "onset_of_direct_absorption_at_1_per_μm_eV": 5.29, "onset_above_band_gap_eV": 0.07, "onset_of_direct_absorption_at_10_per_μm_eV": 5.31, "direct_absorption_at_589_nm_per_μm": 0, "efficiency_of_an_ideal_solar_cell_0.5_μm_thick_by_direct_absorption_percent": 0.0}, "structure": {"cell": {"a": 12.23, "c": 8.446}, "sites": [["Sr", "8a", 0, 0, 0], ["Mg", "16b", 0.1662, 0.1688, 0.2825], ["V", "16b", 0.0807, 0.2604, 0.9129], ["O", "16b", 0.001, 0.1723, 0.3165], ["O", "16b", 0.0024, 0.3538, 0.5032], ["O", "16b", 0.157, 0.1821, 0.043], ["O", "16b", 0.16, 0.3305, 0.7763]], "relaxed_in": "r²SCAN", "starting_structure": "a calculated one from the Materials Cloud three-dimensional crystals database, as copied in the data set Massive Atomic Diversity"}, "ground_state": {"method": "r²SCAN", "program": "dft", "energy_above_hull_meV_per_atom": 0, "magnetic_order": "none"}, "notes_on_the_results": {"notes": ["Every transition is moved up by 1.25 eV, which makes the least direct gap 5.29 eV, as in HSE06. The band gap in HSE06 is 5.22 eV, and without phonons nothing is absorbed between the two.", "The transition across r²SCAN's least direct gap, at a point near k = (0.42, 0.42, 0), is weak: its Kane energy 2|p|²/m is 0.30 eV, as a mean over polarisations (0.02 across c and 0.87 along c). Several states lie at each end, and the Kane energy is summed over those at one end. The first transition at that point whose mean Kane energy is 1 eV or more lies 0.53 eV higher. But absorption is strong just above that gap, so the transition across the least direct gap doesn't describe the edge.", "The polarisations' onsets lie close together: their spread, from where one reaches 1 per μm to where all do, is 0.03 eV.", "Up to 12 eV, the mean ε₂, smoothed, has peaks of 5.7 at 5.9 eV, 4.7 at 7.3 eV and 6.2 at 8.4 eV."]}, "run_times": {"this_property": ["HSE06 single point with band energies (52 atoms, 3×3×3 k-mesh, bands at 5 k-points): 1.8 min on 32 vCPUs (AMD EPYC).", "r²SCAN single point with independent-particle optics, 2 runs (52 atoms, 32 k-points): 45 s (1 k-point for the optics, 144 empty bands) and 17 min (202 empty bands) on 16 vCPUs (AMD EPYC).", "Together these used 5.6 vCPU-hours."]}}